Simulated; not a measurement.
{"formula": "NaBrF4", "space_group": "I4/mcm", "property": "elastic stiffness", "method": {"name": "r²SCAN, from the stresses under strains of about 1% with the atoms relaxed, at 0 K", "program": "dft", "known_error": "In our tests of r²SCAN on semiconductors and insulators without moments, the bulk modulus was typically 6% from the measured one (167 crystals), and the shear modulus 4%, mostly too high (57)."}, "notes": ["The constants are the independent ones, in Voigt's notation, with x along a and y in the plane of a and b.", "The first three moduli are a polycrystal's, as Hill's means of Reuss's and Voigt's bounds, and they give the sound speeds and the Debye temperature. The hydrostatic bulk modulus is a single crystal's, in the limit of zero pressure. The minimum conductivity is Cahill's estimate of what vibrations alone would carry in the same solid fully disordered, at high temperature, and isn't the crystal's.", "An elastically stable crystal can still have unstable vibrations.", "The remaining notes are on the crystal's structure and ground state.", "The gap of a halide in r²SCAN is typically 25 to 35% too narrow, by our tests."], "structure": {"cell": {"a": 5.735, "c": 10.331}, "sites": [["Na", "4a", 0, 0, 0.25], ["Br", "4d", 0, 0.5, 0], ["F", "16l", 0.1656, 0.6656, 0.1326]], "relaxed_in": "r²SCAN", "starting_structure": "a calculated one from the Materials Project"}, "values": {"bulk_modulus_GPa": 33.9, "shear_modulus_GPa": 17.0, "young_modulus_GPa": 43.7, "poisson_ratio": 0.29, "elastically_stable": true, "elastic_constants_GPa": {"C11": 44.2, "C12": 30.5, "C13": 22.5, "C33": 67.2, "C44": 21.0, "C66": 25.7}, "density_g_per_cm3": 3.5, "hydrostatic_bulk_modulus_GPa": 33.7, "bulk_modulus_bounds_GPa": [33.7, 34.1], "shear_modulus_bounds_GPa": [15.1, 18.9], "universal_anisotropy_index": 1.3, "bulk_over_shear_modulus": 2.0, "young_moduli_along_x_y_z_GPa": [22.3, 22.3, 53.6], "linear_compressibilities_along_x_y_z_per_TPa": [11.2, 11.2, 7.41], "longitudinal_sound_speed_km_per_s": 4.02, "transverse_sound_speed_km_per_s": 2.2, "mean_sound_speed_km_per_s": 2.46, "debye_temperature_K": 302, "minimum_lattice_thermal_conductivity_W_per_m_K": 0.8}, "ground_state": {"method": "r²SCAN", "program": "dft", "energy_above_hull_meV_per_atom": 0, "magnetic_order": "none"}, "run_times": {"this_property": ["r²SCAN relaxation in a fixed cell for the elastic constants, 4 runs (12 atoms, 5×5×5 k-mesh): from 8 s (4 steps) to 15 s (5 steps) on 16 vCPUs (Intel Xeon), summing to 45 s.", "r²SCAN relaxation in a fixed cell for the elastic constants (12 atoms, 5×5×5 k-mesh, 1 step): 8 s on 4 vCPUs (Intel Xeon).", "Together these used 13 vCPU-minutes."]}}